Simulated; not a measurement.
{"formula": "GaTeCl", "space_group": "Pnnm", "property": "Seebeck coefficient against doping and temperature", "of": {"carriers": "electrons"}, "method": {"name": "Boltzmann equation at a constant relaxation time, on HSE06's bands with spin–orbit coupling, as our own script fitted them to its levels and r²SCAN's", "program": "The DFT code and BoltzTraP2 26.3.1", "known_error": "In our only tests with gaps over 1 eV in r²SCAN, on three oxides and TiCoSb, whose gaps reach 2.2 eV, it fell short of all 14 measured coefficients, typically by a third. Our checks add no k-points between the lines that a note describes, so a value can occasionally be off by several times what they show, above all where many bands cross near an edge, as in a supercell."}, "notes": ["Each mass is that of one parabolic band with as many electrons and the same conductivity or Seebeck coefficient.", "While one sign of carrier conducts, the coefficient depends on how the relaxation time changes with energy, and not on its length. The second set of values has scattering in proportion to the density of states, which in doped crystals missed measurements by more, nearly always falling short, and sometimes had the wrong sign.", "The highest power factor is sought among the dopings of 10¹⁷ to 10²¹ per cm³ that give the coefficient the carriers' own sign, and leave the Fermi level within 0.5 eV of the gap.", "Doping only moves the Fermi level in the static crystal's bands, which is crude at 10²¹ per cm³. Phonon drag and polarons are left out, and whether the crystal can be so doped or so heated isn't calculated.", "The remaining notes are on the crystal's structure and ground state.", "The gap in r²SCAN+rVV10 is typically 20 to 30% too narrow, by our tests.", "With spin–orbit coupling a gap in r²SCAN+rVV10 is usually too narrow, so it needn't be nearer the real one than the gap without."], "caution": "Some of these results are doubtful; see the notes after them.", "values": {"net_doping_per_cm3": [1e+18, 1e+19, 1e+20, 1e+21], "seebeck_coefficient_microvolt_per_K": {"300 K": [-565, -368, -183, -51], "600 K": [-657, -459, -265, -98], "900 K": [-709, -511, -314, -135]}, "seebeck_coefficient_with_scattering_by_density_of_states_microvolt_per_K": {"300 K": [-516, -319, -140, 0], "600 K": [-602, -404, -211, -43], "900 K": [-650, -452, -256, -78]}, "seebeck_coefficient_by_axis_microvolt_per_K": {"a": {"300 K": [-537, -339, -150, -34], "600 K": [-617, -419, -226, -80], "900 K": [-674, -476, -281, -116]}, "b": {"300 K": [-553, -357, -177, -85], "600 K": [-665, -467, -276, -136], "900 K": [-738, -540, -346, -175]}, "c": {"300 K": [-572, -375, -190, -52], "600 K": [-663, -465, -270, -98], "900 K": [-713, -514, -318, -135]}}, "conductivity_over_relaxation_time_1e18_per_ohm_m_s": {"300 K": [0.047, 0.47, 4.7, 43], "600 K": [0.045, 0.45, 4.5, 38], "900 K": [0.04, 0.4, 4.0, 34]}, "conductivity_over_relaxation_time_by_axis_1e18_per_ohm_m_s": {"a": {"300 K": [0.027, 0.27, 2.4, 11], "600 K": [0.019, 0.19, 1.8, 11], "900 K": [0.014, 0.14, 1.4, 9.8]}, "b": {"300 K": [0.0046, 0.046, 0.43, 3.8], "600 K": [0.0042, 0.042, 0.42, 4.0], "900 K": [0.0041, 0.041, 0.41, 4.1]}, "c": {"300 K": [0.11, 1.1, 11, 110], "600 K": [0.11, 1.1, 11, 100], "900 K": [0.1, 1.0, 10, 90]}}, "fermi_level_above_the_conduction_band_bottom_eV": {"300 K": [-0.1, -0.04, 0.03, 0.19], "600 K": [-0.27, -0.15, -0.02, 0.17], "900 K": [-0.45, -0.27, -0.09, 0.14]}, "conductivity_mass_in_electron_masses": {"300 K": [0.6, 0.6, 0.6, 0.66], "600 K": [0.63, 0.63, 0.63, 0.73], "900 K": [0.7, 0.7, 0.71, 0.82]}, "seebeck_mass_in_electron_masses": {"300 K": [1.7, 1.7, 1.8, 1.7], "600 K": [1.8, 1.8, 1.8, 1.8], "900 K": [1.8, 1.8, 1.8, 1.8]}, "highest_power_factor_over_relaxation_time_1e10_W_per_m_K2_s": {"300 K": 17, "600 K": 42, "900 K": 65}, "doping_at_that_power_factor_per_cm3": {"300 K": 2e+20, "600 K": 4e+20, "900 K": 7e+20}, "seebeck_coefficient_at_that_power_factor_microvolt_per_K": {"300 K": -125, "600 K": -149, "900 K": -162}, "gap_of_these_bands_eV": 2.86}, "structure": {"cell": {"a": 5.847, "b": 14.401, "c": 4.086}, "sites": [["Ga", "4g", 0.0168, 0.1875, 0], ["Te", "4g", 0.2417, 0.3455, 0], ["Cl", "4g", 0.2622, 0.0727, 0]], "relaxed_in": "r²SCAN+rVV10", "starting_structure": "a measured one from the Crystallography Open Database"}, "ground_state": {"method": "r²SCAN+rVV10", "program": "dft", "energy_above_hull_meV_per_atom": 0, "magnetic_order": "none"}, "notes_on_the_results": {"notes": ["The bands are r²SCAN's, corrected by a fit to HSE06's own levels at 36 k-points. Near the edges the fit misses a point that is left out of it by about 2 meV, on average.", "The bands have a gap of 2.86 eV, against a gap of 2.39 eV in r²SCAN with spin–orbit coupling.", "The sums count the calculated bands' states within 1.2 eV of the band edges, with BoltzTraP2's limit on the Fermi function's argument (fd._FD_XMAX) set to 60. For the second set, our script finds the mean squared velocity at each energy in bins of 0.005 meV, on up to eight randomly shifted k-meshes.", "BoltzTraP2 interpolated the bands from 941 k-points that symmetry leaves distinct, and misses further points near the edges by about 1 meV. The crystal's lattice planes lie up to 14.4 Å apart, so each k-point near a band edge was put on a line of 16 across the zone, at right angles to those planes. As a check, the sums were repeated with lines of half as many, and with a Fourier series that is smoother from one line to the next, each time with other random shifts. That changes the given tables of Seebeck coefficients and conductivities by 2% or less, with a coefficient's size taken as at least 86 μV/K and at most 500.", "The values without an axis are for grains of all orientations side by side. It can conduct under 5% as well along b as it does at best, so the coefficient there is of little use.", "The remaining notes are on the crystal's structure and ground state.", "Learned potentials relaxed some other structures of this formula and put them higher, and DFT didn't calculate them, so one may still be lower."]}, "run_times": {"this_property": ["r²SCAN single point, 2 runs (12 atoms): 10 s (24 k-points) and 18 s (112 k-points) on 4 vCPUs (AMD EPYC).", "r²SCAN single point with band energies (12 atoms, 24 k-points, bands at 58 k-points): 9 s on 16 vCPUs (AMD EPYC).", "r²SCAN single point with band energies, 2 runs (12 atoms, 24 k-points): 8 s (bands at 7 k-points) and 17 s (bands at 27 k-points) on 4 vCPUs (AMD EPYC).", "r²SCAN+SOC single point with band energies, 7 runs (12 atoms, 24 k-points): from 10 s (bands at 7 k-points) to 33 s (bands at 72 k-points) on 16 vCPUs, summing to 2.5 min.", "Gaussian-process model of a hybrid's correction to the bands, 3 runs: 2 s each on 4 vCPUs (Intel Xeon), summing to 6 s.", "HSE06+SOC single point with band energies, 2 runs (12 atoms, 12 k-points, light settings): 2.4 min (bands at 12 k-points) and 2.5 min (bands at 18 k-points) on 16 vCPUs.", "r²SCAN+SOC single point with band energies, 7 runs (12 atoms, 24 k-points): from 48 s (bands at 93 k-points) to 1.7 min (bands at 92 k-points) on 16 vCPUs (Intel Xeon), summing to 8.4 min.", "BoltzTraP2, band interpolation and Boltzmann transport, 3 runs (12 atoms, 12 bands): from 36 s to 68 s (both of those: 941 irreducible k-points) on 4 vCPUs (AMD EPYC), summing to 2.5 min.", "Together these used 4.5 vCPU-hours."]}}